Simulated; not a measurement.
{"formula": "Rb2Mg3Cl8", "space_group": "C2/m", "property": "effective masses", "method": {"name": "r²SCAN+rVV10 without spin–orbit coupling or phonons, as the bare bands' conductivity masses, averaged over each edge's carriers at 300 K", "program": "The DFT code and BoltzTraP2 26.3.1", "known_error": "We have no test on bands as narrow as its holes', whose masses depend strongly on the functional, and whose real carriers often hop as small polarons, while in our tests the electrons' masses of 12 semiconductors were 8% off HSE06's."}, "notes": ["A carrier's mass is the harmonic mean over directions.", "The distance to the next band is the least at one k-point, among the states within 0.1 eV of the edge.", "Coordinates of k are in the reciprocal axes of the conventional cell.", "The remaining notes are on the crystal's structure and ground state.", "The gap of a halide in r²SCAN+rVV10 is typically 25 to 35% too narrow, by our tests."], "values": {"electron_mass_mₑ": 0.46, "electron_masses_by_direction_mₑ": {"at 4° from c": 0.49, "across that direction": 0.44}, "electron_density_of_states_mass_mₑ": 0.45, "effective_density_of_conduction_states_at_300_K_per_cm3": 7.6e+18, "conduction_bottom_at": "Γ", "distance_to_the_next_conduction_band_eV": 1.77, "hole_mass_mₑ": 5.3, "hole_masses_by_direction_mₑ": {"along b": 2.4, "at 23° from c": 12, "at 16° from [101]": 17}, "hole_density_of_states_mass_mₑ": 8.8, "effective_density_of_valence_states_at_300_K_per_cm3": 6.5e+20, "valence_top_at": "zone-boundary point k = (1, 0, −0.5)", "distance_to_the_next_valence_band_eV": 0.01}, "structure": {"cell": {"a": 15.525, "b": 7.48, "c": 6.45, "beta": 107.22}, "sites": [["Rb", "4i", 0.2624, 0, 0.83], ["Mg", "2a", 0, 0, 0], ["Mg", "4h", 0, 0.2609, 0.5], ["Cl", "4i", 0.0929, 0, 0.3965], ["Cl", "4i", 0.3981, 0, 0.5486], ["Cl", "8j", 0.0908, 0.2318, 0.8871]], "relaxed_in": "r²SCAN+rVV10", "starting_structure": "a calculated one from the Alexandria database"}, "ground_state": {"method": "r²SCAN+rVV10", "program": "dft", "energy_above_hull_meV_per_atom": 37, "magnetic_order": "none"}, "run_times": {"this_property": ["r²SCAN+rVV10 single point with band energies, 6 runs (13 atoms, 30 k-points): from 5 s (bands at 46 k-points) to 27 s (bands at 320 k-points) on 16 vCPUs, summing to 91 s.", "BoltzTraP2, band interpolation and Boltzmann transport (13 atoms, 6 bands, 630 irreducible k-points): 17 s on 4 vCPUs (Intel Xeon).", "Together these used 25 vCPU-minutes."]}}